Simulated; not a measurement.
{"formula": "CuClF2", "space_group": "P-1", "property": "orbital make-up of the electronic states", "method": {"name": "r²SCAN+rVV10, with Löwdin's projections of the states", "program": "our DFT code", "known_error": "In our tests on 61 crystals, our DFT code and VASP agreed within 0.05 eV on a centre and 1 point on a share nine times in ten, but another choice of orbitals often changes a share by 10 to 60% of itself, and typically moves a centre by 0.1 eV, or by 0.3 for an early metal's d and 0.7 for a metal's p."}, "notes": ["Our DFT code projects the states on free atoms' orbitals, made orthogonal by Löwdin's method, and our own script averages over energy, so counts and shares are approximate.", "A shell's centre is the mean energy of the middle 80% of its filled states, over all its element's atoms, and its marks are the means around their 10% and 90% points. Its count includes its share of the bonds, so a formally empty shell has one too.", "What a shell has below the lowest energy that is counted, as in the 2s bands of N, O and F, is left out, so its count can be short.", "Energies are from the valence-band top, and states are counted down to −12 eV. A shell may have gaps between its marks, so its centre is a mean and needn't be a level. Weight in a distant band can pull a mark far out, and the centre too.", "The shares of the highest filled and the lowest empty state are means over any states that are degenerate with them. Those within 0.3 eV can differ, since a flatter band nearby can outweigh that state.", "The rest of the states lies in shells that aren't named, such as most elements' outer s, or in no orbital, as between the atoms. Most metals' empty p shells aren't projected on, so their neighbours' counts and shares take in part of that weight.", "The remaining notes are on the crystal's structure and ground state.", "Without a U, the gap in r²SCAN+rVV10 of a compound with moments on an open d shell can be several times too narrow.", "r²SCAN+rVV10 can choose the wrong magnetic order, or give one to a crystal that really has none."], "caution": "The crystal's structure or ground state is in some doubt; see the notes after the results.", "structure": {"cell": {"a": 3.462, "b": 5.223, "c": 7.409, "alpha": 90.88, "beta": 100, "gamma": 100.01}, "sites": [["Cu", "2i", 0.2504, 0.2495, 0.4982], ["Cl", "2i", 0.1175, 0.189, 0.0107], ["F", "2i", 0.2512, 0.5631, 0.3712], ["F", "2i", 0.2534, 0.9375, 0.627]], "relaxed_in": "r²SCAN+rVV10", "starting_structure": "a calculated one from the Alexandria database"}, "values": {"filled_shells": {"Cu 3d": {"electrons_per_atom": 9.1, "centre_eV": -2.44, "lower_mark_eV": -5.6, "upper_mark_eV": -1.2}, "Cl 3p": {"electrons_per_atom": 4.8, "centre_eV": -2.71, "lower_mark_eV": -5.6, "upper_mark_eV": -0.5}, "F 2p": {"electrons_per_atom": 5.7, "centre_eV": -4.73, "lower_mark_eV": -6.4, "upper_mark_eV": -2.1}}, "shares_within_0.3_eV_of_the_valence_band_top_percent": {"Cl 3p": 99}, "shares_within_0.3_eV_of_the_conduction_band_bottom_percent": {"Cu 3d": 74, "F 2p": 23, "Cl 3p": 1, "the rest": 3}, "shares_of_the_highest_filled_state_percent": {"Cl 3p": 100}, "shares_of_the_lowest_empty_state_percent": {"Cu 3d": 76, "F 2p": 20, "the rest": 3}, "other_spins_edge_below_the_valence_band_top_eV": 0.01, "other_spins_edge_above_the_conduction_band_bottom_eV": 0.89, "top_and_bottom_have_opposite_spins": false}, "ground_state": {"method": "r²SCAN+rVV10", "program": "our DFT code", "energy_above_hull_meV_per_atom": 92, "magnetic_order": "ferromagnetic", "kind_of_order_is_decided_in_this_method": false}, "notes_on_the_results": {"notes": ["The remaining notes are on the crystal's structure and ground state.", "The crystal's relaxation began in space group P1 with 8 atoms in the primitive cell, and ended within 0.03 Å of the higher symmetry of space group P-1.", "The magnetic order is undecided, since the lowest states are too close to rank with confidence.", "The gap depends on the order: in r²SCAN+rVV10 and on the same k-points, another state, with opposed spins and no net moment, has a gap that is 0.06 eV wider."]}, "run_times": {"this_property": ["Our DFT code, r²SCAN+rVV10 single point with density of states (8 atoms, 160 k-points, 1,496-point k-mesh for the density of states, spin-polarised): 2.8 min on 16 vCPUs (Intel Xeon)."]}}